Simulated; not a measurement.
{"formula": "Co4Ta2O9", "space_group": "P-3c1", "property": "refractive index and optical absorption", "method": {"name": "r²SCAN+U by independent particles, moved to HSE06's gap, without excitons, local fields, phonons or spin–orbit coupling", "program": "dft", "known_error": "We have no test on magnets, and in our tests on 54 other crystals with direct gaps over 1.2 eV, it missed the refractive index measured below the gap by 3% on average."}, "notes": ["In a magnet one shift for all transitions is crude, and those within an ion's own shell, which colour many such crystals, are missing.", "The onsets share the error of HSE06's gap. In our tests on 44 magnetic insulators of 3d metals, HSE06 missed the measured gap, mostly an edge of absorption, by 0.7 eV on average, and was usually too wide.", "Coordinates of k are in the reciprocal axes of the conventional cell.", "The remaining notes are on the crystal's structure and ground state.", "In our tests on oxides, the gap in r²SCAN with a U missed measured ones by 0.5 eV on average, and was about as often too wide as too narrow.", "r²SCAN+U can choose the wrong magnetic order, or give one to a crystal that really has none."], "caution": "The crystal's structure or ground state is in some doubt; see the notes after the results.", "structure": {"cell": {"a": 5.184, "c": 14.118}, "sites": [["Co", "4d", "1/3", "2/3", 0.0159], ["Co", "4d", "1/3", "2/3", 0.3069], ["Ta", "4c", 0, 0, 0.1423], ["O", "6f", 0.2862, 0, 0.25], ["O", "12g", 0.0234, 0.3419, 0.9156]], "relaxed_in": "r²SCAN+U (U = 2.3 eV on Co)", "starting_structure": "a calculated one from the Materials Project"}, "values": {"refractive_index_at_long_wavelengths": 2.11, "electronic_permittivity": 4.46, "refractive_index_at_589_nm": 2.17, "refractive_index_at_589_nm_by_polarisation": {"across c": 2.2, "along c": 2.11}, "birefringence_at_long_wavelengths": 0.081, "birefringence_at_589_nm": 0.089, "abbe_number": 28, "onset_of_direct_absorption_at_1_per_μm_eV": 3.92, "onset_above_band_gap_eV": 0.01, "onset_of_direct_absorption_at_10_per_μm_eV": 4.77, "direct_absorption_at_589_nm_per_μm": 0, "efficiency_of_an_ideal_solar_cell_0.5_μm_thick_by_direct_absorption_percent": 0.1}, "ground_state": {"method": "r²SCAN+U", "program": "dft", "energy_above_hull_meV_per_atom": 3, "magnetic_order": "antiferromagnetic", "kind_of_order_is_decided_in_this_method": false}, "notes_on_the_results": {"notes": ["Every transition is moved up by 0.99 eV, which makes the least direct gap 3.91 eV, as in HSE06. That is also its band gap.", "The transition across r²SCAN+U's least direct gap, at a point near k = (0.47, 0.06, 0), is weak: its Kane energy 2|p|²/m is 0.01 eV, as a mean over polarisations (0.02 across c and 0.00 along c). Several states lie at each end, and the Kane energy is summed over those at one end. The first transition at that point whose mean Kane energy is 1 eV or more lies 2.54 eV higher.", "Up to 11 eV, the mean ε₂, smoothed by 0.1 eV, has peaks of 4.7 at 7.4 eV and 4.4 at 10.7 eV.", "The remaining notes are on the crystal's structure and ground state.", "The magnetic order is undecided, since the lowest states are too close to rank with confidence.", "The gap depends on the order: in r²SCAN+U and on the same k-points, another state, with a net moment of 3.0 μB per formula unit, has a gap that is 0.10 eV narrower."]}, "run_times": {"this_property": ["HSE06 single point with band energies (30 atoms, 36 k-points, bands at 5 k-points, spin-polarised): 4.1 min on 16 vCPUs (Intel Xeon).", "r²SCAN+U single point with independent-particle optics (30 atoms, 144 k-points, 285 bands, k·p interpolation between the k-points, spin-polarised): 2.6 min on 16 vCPUs (AMD EPYC).", "r²SCAN+U single point with independent-particle optics (30 atoms, 144 k-points, 1 k-point for the optics, 104 empty bands, spin-polarised): 1.8 min on 16 vCPUs (AMD EPYC).", "Together these used 2.2 vCPU-hours."]}}